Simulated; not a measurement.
{"formula": "Ti3V3Sn2", "space_group": "Pmm2", "property": "plasma frequency and Fermi velocity", "method": {"name": "r²SCAN", "program": "The DFT code and BoltzTraP2 26.3.1", "known_error": "In our tests on 28 metals, its plasma frequencies missed the measured ones by 13% in the median and were mostly too high, most of all in the magnets Fe and FeSn, at 1.7 and 2.6 times the measured."}, "notes": ["BoltzTraP2 interpolated the bands from 590 irreducible k-points. The sums over the Fermi surface are at 300 K, without spin–orbit coupling. The plasma frequency is Drude's, unscreened. All electrons are taken to have one mean free path λ, which isn't calculated. Correlations that make electrons heavier are left out.", "These are the figures of the magnetic order that is given, and can change much with that order.", "The remaining notes are on the crystal's structure and ground state.", "r²SCAN can give a metal moments that are too large, or that the real one lacks, and can choose the wrong order.", "r²SCAN's large moments on V made several metals' volumes over 5% too large in our tests."], "caution": "The crystal's structure or ground state is in some doubt; see the notes after the results.", "values": {"plasma_frequency_eV": 1.66, "rms_fermi_velocity_1e5_m_per_s": 1.48, "resistivity_times_mean_free_path_1e-16_ohm_m2": 28.6, "lowest_plasma_frequency_eV": 1.43, "highest_plasma_frequency_eV": 1.97, "resistivity_times_mean_free_path_along_best_axis_1e-16_ohm_m2": 21.9, "resistivity_times_mean_free_path_along_worst_axis_1e-16_ohm_m2": 38.6}, "structure": {"cell": {"a": 5.14, "b": 5.111, "c": 5.159}, "sites": [["Ti", "1a", 0, 0, 0], ["Ti", "2h", 0.5, 0.2485, 0.2523], ["V", "1a", 0, 0, 0.5035], ["V", "2f", 0.2475, 0.5, 0.758], ["Sn", "1b", 0, 0.5, 0.2602], ["Sn", "1c", 0.5, 0, 0.7507]], "relaxed_in": "r²SCAN", "starting_structure": "a calculated one from the Open Quantum Materials Database"}, "ground_state": {"method": "r²SCAN", "program": "dft", "energy_above_hull_meV_per_atom": 91, "magnetic_order": "antiferromagnetic"}, "notes_on_the_results": {"notes": ["The plasma frequency is 1.97 eV along b, 1.55 along a and 1.43 along c, with a root mean square of 1.66. On their own k-mesh, these sums have 0.82 states per eV and atom at the Fermi level.", "The resistivity times λ is 21.9 × 10⁻¹⁶ Ω m² along b, 30.1 along a and 38.6 along c, with a harmonic mean of 28.6.", "The remaining notes are on the crystal's structure and ground state.", "In its magnetic order, a distortion strains the crystal by up to 1.7% and shifts atoms by up to 0.05 Å, which is averaged out in the structure that is given."]}, "run_times": {"this_property": ["r²SCAN single point with band energies, 6 runs (16 atoms, 350 k-points, spin-polarised): from 64 s (bands at 295 k-points) to 4.1 min (bands at 320 k-points) on 16 vCPUs, summing to 12 min.", "BoltzTraP2, band interpolation and Boltzmann transport, 3 runs (16 atoms): from 4 s (22 bands, 93 irreducible k-points) to 6 s (24 bands, 590 irreducible k-points) on 4 vCPUs (AMD EPYC), summing to 15 s.", "Together these used 3.1 vCPU-hours."]}}